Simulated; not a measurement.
{"formula": "Ba3La3MgTe8", "space_group": "R-3m", "property": "optical response and colour of a metal", "method": {"name": "r²SCAN+rVV10", "program": "dft", "known_error": "In our tests on 21 metals, its reflectance near 633 nm missed the measured one by 4 percentage points in the median, but by 19 to 28 in copper, TiN and AuAl₂, and in an earlier test by 38 in VN."}, "notes": ["The spectrum is that of independent particles, without local fields or spin–orbit coupling. The free electrons' damping isn't calculated, but taken as 0.1 eV. The transitions between bands are smeared by 0.1 eV, and their lifetimes, which would smooth peaks and dips, are left out.", "A reflectance is a flat surface's at normal incidence, and the colour is that of its mirror reflection in daylight. They and ε are means over polarisations. The film is free-standing and has that mean ε, and the sunlight is AM1.5G. The sphere is far smaller than the wavelength, and a value for a range is a mean over photon energy.", "r²SCAN+rVV10 misplaces the f levels of La, so the transitions from or to them are unreliable.", "The lowest plasmon is taken as the first energy at which ε₁ rises through zero with an ε₂ under 2, or under 5 if that zero is sharp. The strongest peak of energy loss can lie far higher."], "values": {"unscreened_plasma_energy_of_free_electrons_eV": 1.93, "polarisation_of_plasmon_and_onset": "none, as they are those of the mean ε", "lowest_plasmon_eV": 0.75, "interband_onset_eV": null, "width_of_clear_window_above_plasmon_eV": 1.54, "reflectance_percent": {"450 nm": 28, "550 nm": 24, "633 nm": 20, "650 nm": 19}, "permittivity_at_633_nm": {"ε1": 6.8, "ε2": 0.34}, "interband_ε2": {"0.5 eV": 0.24, "0.75 eV": 0.08, "1 eV": 0.53, "1.25 eV": 0.55, "1.5 eV": 0.69, "2 eV": 0.29, "3 eV": 5.6, "5 eV": 9.0}, "colour_CIELAB": {"L*": 55, "a*": -2, "b*": -8, "C*": 8}, "sunlight_absorbed_by_an_opaque_piece_percent": 78, "daylight_through_a_10_nm_film_percent": 79, "width_of_hyperbolic_range_eV": 0.0, "absorption_of_a_small_sphere_in_water_um2_per_um3": {"400 to 700 nm": 3.4, "700 to 1350 nm": 1.7}, "mean_interband_ε2_from_800_to_2500_nm": 0.4}, "structure": {"cell": {"a": 9.252, "c": 23.919}, "sites": [["Ba", "9d", 0.5, 0, 0.5], ["La", "9e", 0.5, 0, 0], ["Mg", "3a", 0, 0, 0], ["Te", "6c", 0, 0, 0.2564], ["Te", "18h", 0.1604, 0.8396, 0.0725]], "relaxed_in": "r²SCAN+rVV10", "starting_structure": "a calculated one from the Alexandria database"}, "ground_state": {"method": "r²SCAN+rVV10", "program": "dft", "energy_above_hull_meV_per_atom": 82, "magnetic_order": "none"}, "notes_on_the_results": {"notes": ["With the transitions between bands, the lowest plasmon lies at 0.75 eV, where the mean ε₁ rises through zero and ε₂, with the free electrons' part, is 0.95. By axis, the lowest plasmons are: 0.75 eV across c and 0.76 eV along c.", "Up to 8 eV, the mean ε₂ of the transitions between bands has local peaks of 0.82 at 1.1 eV, 0.96 at 1.6 eV and 10 at 5.3 eV. It is already over 1 at 0.3 eV, the lowest energy that is looked at, so no onset is given. But it falls under 1 higher up. Counting only energies below 5 eV, it stays there longest from 0.37 eV, and that stretch ends at 2.29 eV. It stays under 1 from the plasmon up to 2.29 eV, which is a clear window of 1.54 eV.", "Between 0.5 and 5 eV, a small sphere of it in water absorbs with its most prominent peak at 0.63 eV, where its cross-section for each volume is 41 μm² per μm³ and ε is −3.3 + 1.6i for the polarisation that absorbs most. The sphere's plasmon needs ε₁ near −3.5 and a small ε₂.", "From 5.63 eV to 5.79 eV, ε₁ is negative for one polarisation and positive for another. But to count as hyperbolic it has to be larger in size than ε₂ in both, and no such range is 0.05 eV wide. Within that stretch it comes nearest at 5.70 eV, where ε is −0.23 + 8.3i across c and 0.26 + 8.7i along c.", "The remaining notes are on the crystal's structure and ground state.", "The ground state's Fermi level lies about 0.4 eV above a gap of about 1.3 eV, with 1 electron between them for every 15 atoms."]}, "run_times": {"this_property": ["r²SCAN+rVV10 single point with independent-particle optics (15 atoms, 5×5×5 k-mesh, 308 bands, k·p interpolation between the k-points): 2.5 min on 16 vCPUs (Intel Xeon)."]}}